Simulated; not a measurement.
{"formula": "HoOF", "space_group": "R-3m", "property": "band gap", "method": {"name": "HSE06, without phonons or spin–orbit coupling", "program": "our DFT code"}, "notes": ["HSE06's band edges were sought on its k-mesh, at points where the ground state's bands lie at or near their edges, and where its own levels pointed to a narrower gap. So a place that symmetry doesn't fix is usually taken from those bands, and is only rough.", "Real 4f levels can lie within the gap, and absorb light below it.", "Coordinates of k are in the reciprocal axes of the conventional cell.", "The remaining notes are on the crystal's structure and ground state.", "Ho is calculated as trivalent, with its 4f electrons held in the core, so their moment and levels are left out. Its PAW file is pslibrary's, regenerated with an added f projector that was set by agreement with VASP."], "caution": "The crystal's structure or ground state is in some doubt; see the notes after the results.", "structure": {"cell": {"a": 3.765, "c": 18.729}, "sites": [["Ho", "6c", 0, 0, 0.2416], ["O", "6c", 0, 0, 0.1212], ["F", "6c", 0, 0, 0.3695]], "relaxed_in": "r²SCAN", "starting_structure": "a calculated one from the Materials Project"}, "values": {"band_gap_eV": 6.77, "gap_type": "direct", "valence_top_at": "near k = (0.34, 0.33, 0)", "conduction_bottom_at": "near k = (0.34, 0.33, 0)", "least_direct_gap_eV": 6.77}, "ground_state": {"method": "r²SCAN", "program": "our DFT code", "energy_above_hull_meV_per_atom": 0, "band_gap_eV": 5.64, "magnetic_order_without_4f_moments": "none"}, "notes_on_the_results": {"notes": ["The valence bands are as high at a point near k = (0.34, 0.32, 0.42), to within 0.01 eV.", "The remaining notes are on the crystal's structure and ground state.", "Only estimates put some other structures of this formula higher, so one may still be lower. They rest on stored DFT results in VASP's r²SCAN, shifted by a fit to the scale of our DFT code's r²SCAN. Only the shift depends on structures that a learned potential relaxed."], "on_the_method": {"known_error": "In our tests on 19 crystals other than halides to which it gave over 6 eV, HSE06 missed the measured gap, mostly an edge of absorption, by 0.65 eV on average, and was usually too narrow."}}, "run_times": {"this_property": ["Our DFT code, HSE06 single point with band energies (6 atoms, 64 k-points, bands at 3 k-points): 14 s on 16 vCPUs (AMD EPYC)."]}}